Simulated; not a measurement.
{"formula": "LaCuSn2", "space_group": "Cmcm", "property": "electric field gradients and quadrupole couplings", "method": {"name": "r²SCAN", "program": "dft", "known_error": "In our tests on 74 crystals, 83 quadrupole couplings of various elements lay typically 10% from the measured ones, and within 25% four times in five, though small ones can be far off."}, "notes": ["The gradients are for atoms at rest. Vzz is the tensor's principal value of largest size. A coupling is the size of eQVzz/h, for the isotope's tabulated quadrupole moment Q (Stone, IAEA, INDC(NDS)-0833, 2021). A site's number counts its element's sites in the structure's order.", "Spin–orbit coupling is left out, which can move the gradients at and beside Sn. In our tests it moved some heavy elements' by next to nothing, and Bi's in Bi₂Se₃ by over half."], "caution": "Some of these results are doubtful; see the notes after them.", "values": {"sites": {"La": {"Vzz_1e21_V_per_m2": -3.1, "asymmetry": 0.66, "isotope": "139La", "quadrupole_coupling_size_MHz": 15.4, "highest_NQR_line_MHz": 3.15}, "Cu": {"Vzz_1e21_V_per_m2": -0.57, "asymmetry": 0.34, "Vzz_axis": "along a", "isotope": "63Cu", "quadrupole_coupling_size_MHz": 3.05, "highest_NQR_line_MHz": 1.55}, "Sn1": {"Vzz_1e21_V_per_m2": 12.0, "asymmetry": 0.69}, "Sn2": {"Vzz_1e21_V_per_m2": -18.3, "asymmetry": 0.03}}}, "structure": {"cell": {"a": 4.554, "b": 18.783, "c": 4.575}, "sites": [["La", "4c", 0, 0.1061, 0.25], ["Cu", "4c", 0, 0.3224, 0.25], ["Sn", "4c", 0, 0.4562, 0.25], ["Sn", "4c", 0, 0.7501, 0.25]], "relaxed_in": "r²SCAN", "starting_structure": "a calculated one from the Open Quantum Materials Database"}, "ground_state": {"method": "r²SCAN", "program": "dft", "energy_above_hull_meV_per_atom": 2, "magnetic_order": "none"}, "notes_on_the_results": {"notes": ["By Löwdin's projections, Cu's d orbitals hold 9.74 electrons, and dxy + dx²−y² − (dxz + dyz)/2 − dz² is 0.00, with z along the axis of Vzz. These counts move charge from anions to cations, so they compare only between sites with like neighbours, and to about 0.03 electron. A positive imbalance makes Vzz more positive, but uneven p orbitals, which aren't counted, often outweigh it.", "At La, Sn1 and Sn2, a coarser mesh of k-points may change the gradient by up to a quarter, or by 0.04 × 10²¹ V/m² where it is small."]}, "run_times": {"this_property": ["r²SCAN single point with electric field gradients, 2 runs (8 atoms): 17 s (1,050 k-points) and 29 s (1,944 k-points) on 16 vCPUs (AMD EPYC).", "r²SCAN single point (8 atoms, 448 k-points): 71 s on 16 vCPUs (AMD EPYC).", "Together these used 31 vCPU-minutes."]}}